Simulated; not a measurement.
{"formula": "GdInCl6", "space_group": "C2", "property": "orbital make-up of the electronic states", "method": {"name": "r²SCAN+rVV10, with Löwdin's projections of the states", "program": "our DFT code", "known_error": "In our tests on 61 crystals, our DFT code and VASP agreed within 0.05 eV on a centre and 1 point on a share nine times in ten, but another choice of orbitals often changes a share by 10 to 60% of itself, and typically moves a centre by 0.1 eV, or by 0.3 for an early metal's d and 0.7 for a metal's p."}, "notes": ["Our DFT code projects the states on free atoms' orbitals, made orthogonal by Löwdin's method, and our own script averages over energy, so counts and shares are approximate.", "A shell's centre is the mean energy of the middle 80% of its filled states, over all its element's atoms, and its marks are the means around their 10% and 90% points. Its count includes its share of the bonds, so a formally empty shell has one too.", "r²SCAN puts Gd's filled 4f states about 3 eV too high, and its empty ones too low.", "Energies are from the valence-band top, and states are counted down to −12 eV, or −17 for Gd 5d, In 5s, In 5p and Cl 3p. A shell may have gaps between its marks, so its centre is a mean and needn't be a level. Weight in a distant band can pull a mark far out, and the centre too.", "The shares of the highest filled and the lowest empty state are means over any states that are degenerate with them. Those within 0.3 eV can differ, since a flatter band nearby can outweigh that state.", "The rest of the states lies in shells that aren't named, such as most elements' outer s, or in no orbital, as between the atoms. Most metals' empty p shells aren't projected on, so their neighbours' counts and shares take in part of that weight.", "The d shell of Gd is wide enough to take in part of the neighbours' states, so its weight in the filled states can be too high.", "These states are calculated without spin–orbit coupling, which would split Gd 4f and In 5p.", "The remaining notes are on the crystal's structure and ground state.", "The gap of a halide in r²SCAN+rVV10 is typically 25 to 35% too narrow, by our tests.", "r²SCAN+rVV10 can choose the wrong magnetic order, or give one to a crystal that really has none."], "caution": "The crystal's structure or ground state is in some doubt; see the notes after the results.", "values": {"filled_shells": {"Gd 5d": {"electrons_per_atom": 1.6, "centre_eV": null, "lower_mark_eV": null, "upper_mark_eV": -0.8}, "Gd 4f": {"electrons_per_atom": 7.1, "centre_eV": -3.05, "lower_mark_eV": -3.1, "upper_mark_eV": -2.8}, "In 5s": {"electrons_per_atom": 0.8, "centre_eV": -5.8, "lower_mark_eV": -13.9, "upper_mark_eV": -4.3}, "In 5p": {"electrons_per_atom": 1.4, "centre_eV": null, "lower_mark_eV": null, "upper_mark_eV": -2.1}, "Cl 3p": {"electrons_per_atom": 5.4, "centre_eV": -1.21, "lower_mark_eV": -2.8, "upper_mark_eV": -0.3}}, "shares_within_0.3_eV_of_the_valence_band_top_percent": {"Cl 3p": 97, "Gd 4f": 1, "Gd 5d": 1, "the rest": 1}, "shares_within_0.3_eV_of_the_conduction_band_bottom_percent": {"Gd 4f": 91, "In 5s": 3, "Cl 3p": 3, "Gd 5d": 2, "the rest": 1}, "shares_of_the_highest_filled_state_percent": {"Cl 3p": 98, "Gd 4f": 2, "the rest": 1}, "shares_of_the_lowest_empty_state_percent": {"Gd 4f": 54, "In 5s": 23, "Cl 3p": 10, "Gd 5d": 5, "the rest": 9}, "other_spins_edge_below_the_valence_band_top_eV": 0.1, "other_spins_edge_above_the_conduction_band_bottom_eV": 0.04, "top_and_bottom_have_opposite_spins": true}, "structure": {"cell": {"a": 6.667, "b": 11.536, "c": 6.304, "beta": 110.51}, "sites": [["Gd", "2a", 0, 0, 0], ["In", "2a", 0, 0.668, 0], ["Cl", "4c", 0.227, 0.8256, 0.2514], ["Cl", "4c", 0.2317, 0.6633, 0.7578], ["Cl", "4c", 0.2443, 0.5141, 0.2467]], "relaxed_in": "r²SCAN+rVV10", "starting_structure": "a calculated one from the Open Quantum Materials Database"}, "ground_state": {"method": "r²SCAN+rVV10", "program": "our DFT code", "energy_above_hull_meV_per_atom": 47, "magnetic_order": "ferromagnetic", "kind_of_order_is_decided_in_this_method": false}, "notes_on_the_results": {"notes": ["Part of Gd 5d lies far down, among the s bands, which pull its lower mark down to −13.7 eV, and can pull its centre too, which comes out at −3.45 eV, so neither is given as a value.", "Part of In 5p lies far down, among the s bands, which pull its lower mark down to −13.6 eV, and can pull its centre too, which comes out at −6.76 eV, so neither is given as a value.", "The remaining notes are on the crystal's structure and ground state.", "The magnetic order is undecided, since the lowest states are too close to rank with confidence.", "The gap depends on the order: in r²SCAN+rVV10 and on the same k-points, another state, with opposed spins and no net moment, has a gap that is 0.06 eV wider."]}, "run_times": {"this_property": ["Our DFT code, r²SCAN+rVV10 single point with density of states (8 atoms, 5×5×5 k-mesh, 10×10×10 k-mesh for the density of states, spin-polarised): 2.0 min on 16 vCPUs (Intel Xeon)."]}}